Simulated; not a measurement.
{"material": "amorphous SiO₂/largely crystalline HfO₂ with an oxide layer of 75% Na and 25% Li", "family": "dipole layers between amorphous silica and largely crystalline hafnia", "design": {"dopant": "Li", "codopant": "Na", "share": 75}, "added_cations_1e14_per_cm2": {"Li": 1.81, "Na": 5.44}, "method": "Learned potentials made this structure. NEP89 quenched the two films, and PET-MAD relaxed them, and then, with every mass set to 25 u, melted the middle of the stack at 5000 K, held it at 3200 K for 4.5 ps, cooled it to 1400 K in 9 ps and then to 100 K, and relaxed it. r²SCAN in our DFT code at 500 eV (PAW, Γ point, dipole correction) then relaxed it for up to 12 steps, towards 0.12 eV/Å. Atoms tagged 0 stayed where the potentials put them, and those tagged 2 moved as one body. The undoped stacks' and crystalline oxides' values were calculated beforehand in our DFT code, with the same PAW files. A threshold shift is the vacuum step of a blank, which is the same stack with a layer of HfO₂, less this stack's.", "check_against_measurements": {"summary": "This method missed its check against measured shifts twice. At first, against the stack with no layer, only three of La, Al, Y, Mg and Sc had the right sign, where four were asked. The blank was brought in after that, and Ti, Ta, Sr and three lanthanides were tried, the last with Y standing in for them in the melt. Differences between layers were then 0.32 V off (root mean square), where 0.25 was allowed and predicting no change gives 0.44. Against the blank, ten of the 11 shifts were too negative, and two of the three measured as positive weren't reproduced. The most negative shift was about twice the largest reported for it, and for the four new elements with negative measured shifts, differences were no better than predicting none. So the check supports a large change's direction, and not its size. Most measured doses are unknown, and two values are inferred from abstracts. The other elements, and the gap, thickness and energy, are unchecked.", "properties": {"threshold shift": {"bar": "missed, with differences between layers 0.32 V off, where 0.25 was allowed and predicting no change gives 0.44, and two of three measured positive shifts not reproduced", "least_change_taken_as_resolved": "0.75 V"}}}, "limits": "There is no silicon channel, gate metal or fixed charge, and the layer was put at the interface by hand. The potentials have no explicit long-range electrostatics. PET-MAD's energies favour large dipoles more than r²SCAN's do, so it probably exaggerates differences between layers. The slab's free faces can set its gap. The melt's height is fixed by an assumed volume for each oxide, which the added thickness mostly repeats.", "zero_of_the_shifts": "The blank only adds HfO₂ to HfO₂, which should shift nothing, yet its vacuum step lies 0.26 ± 0.05 V from that of the stack with no layer, for an unknown cause. So the zero of these shifts is unsure by about that much, and those from the blank were mostly more negative than the measured ones.", "cells": 125, "threshold_shift_V": {"mean": -1.454, "standard_error": 0.088}, "added_thickness_angstrom": {"mean": 1.38, "standard_error": 0.024}, "slab_gap_r2SCAN_plus_HSE06_opening_eV": {"mean": 4.601, "standard_error": 0.051}, "energy_per_cation_from_crystalline_oxide_eV": {"mean": -1.105, "standard_error": 0.031}, "single_cells_shifts_V": [-0.56, -2.12, -1.64, -2.16, -3.24, -0.98, -0.65, -2.27, -0.73, -1.78, -2.34, -0.67, -1.54, -0.66, -1.12, -1.54, -3.11, -0.58, -0.39, -2.53, -0.73, -0.76, -0.26, -1.97, -0.98, -1.88, -1.35, -4.63, -1.79, -2.38, -0.23, -1.62, -1.57, -0.63, -1.31, -1.76, -1.93, -0.85, -2.6, -1.0, -0.05, -2.8, -1.33, -3.34, 0.02, -0.46, -0.75, -0.47, -0.94, 0.26, -2.53, 0.54, -1.5, 0.13, -0.85, -1.36, -1.41, -2.59, -2.43, -0.61, -0.44, -0.12, -3.31, -2.71, -1.91, -3.05, -1.78, -3.2, -1.35, -0.42, -1.95, -0.24, -0.8, -1.06, -3.49, -0.97, -3.1, -0.29, -2.11, -2.99, -2.0, -2.51, -1.39, -0.68, 0.6, 0.38, -2.58, -1.75, -1.86, -0.22, -0.44, -1.41, -1.49, -0.58, -2.5, -1.28, -2.3, -1.12, -3.21, -1.88, -0.8, -2.2, -0.48, -0.02, -1.87, -1.41, -1.83, -1.88, -1.6, -3.11, -1.1, -1.32, -2.01, -1.12, -0.63, -1.3, -2.25, -1.06, -2.24, -1.61, -1.27, -0.56, -0.79, -0.4, -2.14], "report": "Means over 125 cells, each ± its standard error. Learned potentials melted, quenched and relaxed them, and r²SCAN relaxed their middles further.\nLeft out: 2 because an atom of the melt reached an outer face; 1 because the gap was under 0.2 eV.\nThreshold shift from the blank: −1.45 ± 0.09 V. Single cells scatter by 0.99 V, with quartiles of −2.12, −1.39 and −0.67 V.\nThat is a dipole of −0.53 ± 0.03 D for each added cation, counted positive where the hafnia's side is positive.\nFrom the stack with no layer, the shift would be −1.19 ± 0.09 V. The check against measurements didn't settle which zero is better.\nFormal ionic charges on the same atoms, with no electronic screening, would give −1.69 ± 0.28 V from the blank.\nIn 4 of the cells, HSE06 at fixed atoms moves the shift by −0.02 ± 0.02 V. That isn't included.\nNo measured shift was compared for Li.\nNo measured shift was compared for Na.\nLi: effective coordination number 3.0, with Li–O bonds of 1.93 Å. Of its oxygens, 61% also bind Si and 52% Hf. Its depths have a standard deviation of 2.8 Å.\nNa: effective coordination number 4.1, with Na–O bonds of 2.37 Å. Of its oxygens, 60% also bind Si and 57% Hf. Its depths have a standard deviation of 2.3 Å.\nAgainst the stack with no layer, Si–O–Si bridges change by −0.9 ± 0.2 a cell, and oxygens on just one Si by +2.0 ± 0.3. Against the blank, whose HfO₂ itself opens about two bridges, they change by +1.2 ± 0.2 and −2.1 ± 0.3.\nThickness added to the stack with no layer: +1.38 ± 0.02 Å. The melt was held 1.43 Å taller, by an assumed 19.7 Å³ for each added cation with its oxygen, so this thickness mostly repeats an input.\nGap of the whole slab: 4.60 ± 0.05 eV, against 5.09 in the blank. It is r²SCAN's mean of 3.61 eV, plus the 0.99 eV that HSE06 adds in 4 of the cells.\nIn r²SCAN the highest filled state lies 94% on O, with 30% in the two unmelted outer layers. In r²SCAN the lowest empty state lies 56% on O, 23% on Hf, 15% on Si, with 63% in the two unmelted outer layers. A state's shares are as our DFT code divides it among the atoms, and another division would give other shares.\nEnergy to take in a cation from Li₂O (space group 225, relaxed in r²SCAN in VASP) and Na₂O (space group 225, relaxed in r²SCAN in VASP): −1.11 ± 0.03 eV. It includes what the fast quench leaves in the glass.\nr²SCAN's root mean square force on the melted atoms was 0.30 eV/Å before it relaxed them. The largest force left in a cell has a median of 0.10 eV/Å, and is at most 0.76.", "run_times": ["melt and quench of 2 cells with the learned potential PET-MAD, 64 runs (156 atoms): 2,071 to 7,393 s each on 4 vCPUs (AMD EPYC, Intel Xeon).", "r²SCAN relaxation in our DFT code, 126 runs (156 atoms): 105 to 1,042 s each on 16 vCPUs (AMD EPYC, Intel Xeon).", "HSE06 single point in our DFT code, 4 runs (156 atoms): 309 to 415 s each on 16 vCPUs (AMD EPYC)."]}